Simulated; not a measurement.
{"formula": "Sr3Rh2Sb4", "space_group": "C2/m", "property": "orbital make-up of the electronic states", "method": {"name": "r²SCAN+rVV10, with Löwdin's projections of the states", "program": "our DFT code", "known_error": "In our tests on 61 crystals, our DFT code and VASP agreed within 0.05 eV on a centre and 1 point on a share nine times in ten, but another choice of orbitals often changes a share by 10 to 60% of itself, and typically moves a centre by 0.1 eV, or by 0.3 for an early metal's d and 0.7 for a metal's p."}, "notes": ["Our DFT code projects the states on free atoms' orbitals, made orthogonal by Löwdin's method, and our own script averages over energy, so counts and shares are approximate.", "A shell's centre is the mean energy of the middle 80% of its filled states, over all its element's atoms, and its marks are the means around their 10% and 90% points. Its count includes its share of the bonds, so a formally empty shell has one too.", "Energies are from the Fermi level, and states are counted down to −12 eV, or −17 for Sb 5s and Sb 5p. A shell may have gaps between its marks, so its centre is a mean and needn't be a level. Weight in a distant band can pull a mark far out, and the centre too.", "Densities of states are of both spins, and are converged to about 5%, except beside narrow peaks and in dips. Those at the Fermi level are averaged over about 0.1 eV, so beside a steep edge they take in its tail.", "The rest of the states lies in shells that aren't named, such as most elements' outer s, or in no orbital, as between the atoms. Most metals' empty p shells aren't projected on, so their neighbours' counts and shares take in part of that weight.", "The empty d shell of Sr is projected on for the shares, and not for the counts.", "The d shell of Sr is wide enough to take in part of the neighbours' states, so its weight at the Fermi level can be too high.", "These states are calculated without spin–orbit coupling, which would split Sb 5p."], "structure": {"cell": {"a": 11.973, "b": 4.65, "c": 9.047, "beta": 106.83}, "sites": [["Sr", "2a", 0, 0, 0], ["Sr", "4i", 0.383, 0, 0.3048], ["Rh", "4i", 0.2992, 0, 0.614], ["Sb", "4i", 0.1025, 0, 0.3919], ["Sb", "4i", 0.2924, 0, 0.9062]], "relaxed_in": "r²SCAN+rVV10", "starting_structure": "a calculated one from the Alexandria database"}, "values": {"filled_shells": {"Rh 4d": {"electrons_per_atom": 8.6, "centre_eV": -2.57, "lower_mark_eV": -4.3, "upper_mark_eV": -1.0}, "Sb 5s": {"electrons_per_atom": 1.7, "centre_eV": -9.72, "lower_mark_eV": -10.6, "upper_mark_eV": -5.8}, "Sb 5p": {"electrons_per_atom": 3.9, "centre_eV": -3.02, "lower_mark_eV": -4.7, "upper_mark_eV": -0.8}}, "states_at_the_fermi_level_per_eV_per_atom": 0.43, "mean_states_per_eV_per_atom_in_ranges_from_the_fermi_level": {"−1.5 to 0 eV": 0.59, "−0.3 to 0 eV": 0.41, "0 to 0.3 eV": 0.56, "0 to 1.5 eV": 0.47}, "shares_at_the_fermi_level_percent": {"Rh 4d": 35, "Sb 5p": 34, "Sr 4d": 21, "Sb 5s": 3, "the rest": 7}, "states_at_the_fermi_level_per_eV_per_atom_of_its_element": {"Sr 4d": 0.27, "Rh 4d": 0.69, "Sb 5s": 0.03, "Sb 5p": 0.33}}, "ground_state": {"method": "r²SCAN+rVV10", "program": "our DFT code", "energy_above_hull_meV_per_atom": 84, "magnetic_order": "none"}, "notes_on_the_results": {"notes": ["Within 1.5 eV of the Fermi level the density of states, per eV and atom and averaged over about 0.1 eV, is highest (0.82) at the lower end of that range. Within 1.5 eV of the Fermi level it is lowest (0.32) at +1.40 eV."]}, "run_times": {"this_property": ["Our DFT code, r²SCAN+rVV10 single point with density of states, 2 runs (9 atoms, 256 k-points, 1,800-point k-mesh for the density of states): 50 to 51 s each on 16 vCPUs (AMD EPYC).", "Of these, the runs added for the analysis of the shells (methods run: r²SCAN+rVV10) used 13 vCPU-minutes.", "Of these, the runs added for the analysis of the Fermi level (methods run: r²SCAN+rVV10) used 14 vCPU-minutes.", "A calculation may also rest on runs that weren't added for it."]}}